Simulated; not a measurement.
{"formula": "KCu2VS4", "space_group": "Ama2", "property": "dielectric response", "method": {"name": "r²SCAN perturbation theory, at 0 K", "program": "dft", "known_error": "In our tests against measurements, in r²SCAN, electronic permittivities over 5, in transition metals' compounds, were typically 16% too high (12 crystals), and static ones under 20 in those compounds were 13% off (10, mostly measured at room temperature)."}, "notes": ["In our tests on crystals that have gaps under 1.5 eV and no Pb or Bi, the electronic permittivity was up to 40% off.", "Our six compounds of Cu had electronic permittivities 15 to 38% too high.", "The indices and the reflectance, at normal incidence, hold well below the gap and above the vibrations, and the polarisability is by Clausius and Mossotti's relation. A single permittivity is a mean over directions, and the single index and the reflectance follow from the mean electronic permittivity. The principal indices are listed lowest first, and the birefringence is their spread.", "Tensors have x along a and y in the plane of a and b, and a Born tensor is that of the atom at its site's listed position, with a row for each direction of the field. An element's sites are numbered in the structure's order.", "The listed frequencies are harmonic, at Γ and transverse, with each degenerate set given once. Stability away from Γ wasn't calculated.", "The static permittivity is for a cell that keeps its shape, so it leaves out any part from a piezoelectric strain.", "The remaining notes are on the crystal's structure and ground state.", "r²SCAN puts Cu's and Ag's filled d levels too high, so such a compound's gap is typically 0.6 to 1.1 eV too narrow, and can close."], "caution": "Some of these results are doubtful; see the notes after them.", "structure": {"cell": {"a": 7.345, "b": 17.975, "c": 5.368}, "sites": [["K", "4b", 0.25, 0.1822, 0], ["Cu", "4a", 0, 0, 0.2585], ["Cu", "4b", 0.25, 0.393, 0.2407], ["V", "4b", 0.25, 0.3906, 0.741], ["S", "4b", 0.25, 0.2938, 0.5049], ["S", "4b", 0.25, 0.4923, 0.5063], ["S", "8c", 0.0072, 0.3915, 0.976]], "relaxed_in": "r²SCAN", "starting_structure": "a calculated one from the Materials Project"}, "values": {"static_permittivity": 10.5, "electronic_permittivity": 5.59, "ionic_permittivity": 4.9, "refractive_index": 2.36, "principal_refractive_indices": [2.241, 2.306, 2.535], "birefringence": 0.294, "reflectance_below_the_gap": 0.164, "electronic_polarisability_Å3_per_formula_unit": 25.6, "static_permittivity_tensor": [[13.6, 0, 0], [0, 8.59, 0], [0, 0, 9.3]], "electronic_permittivity_tensor": [[5.32, 0, 0], [0, 5.02, 0], [0, 0, 6.42]], "born_charges_e": [{"site": "K", "mean": 1.46, "tensor": [[1.44, 0, 0], [0, 1.66, -0.02], [0, 0.01, 1.29]]}, {"site": "Cu1", "mean": 0.17, "tensor": [[0.08, 0.26, 0], [0.15, 0.01, 0], [0, 0, 0.41]]}, {"site": "Cu2", "mean": 0.13, "tensor": [[0.31, 0, 0], [0, 0.32, -0.03], [0, -0.02, -0.24]]}, {"site": "V", "mean": 1.83, "tensor": [[1.55, 0, 0], [0, 1.39, 0.56], [0, 0.82, 2.56]]}, {"site": "S1", "mean": -1.25, "tensor": [[-0.29, 0, 0], [0, -2.03, -0.81], [0, -1.59, -1.42]]}, {"site": "S2", "mean": -0.55, "tensor": [[0, 0, 0], [0, -1.04, 0.62], [0, 0.82, -0.61]]}, {"site": "S3", "mean": -0.9, "tensor": [[-1.55, -0.19, 0.69], [0.03, -0.15, 0.03], [1.15, 0.26, -1.0]]}], "infrared_active_frequencies_cm-1": [43, 57, 65, 67, 72, 79, 90, 97, 98, 99, 118, 142, 157, 181, 194, 200, 206, 208, 219, 239, 244, 259, 261, 268, 293, 297, 302, 305, 315, 400, 401, 451, 453, 461, 484, 487], "permittivity_that_each_adds": [1.97, 0.64, 0.18, 0.49, 0.28, 0.12, 0.51, 0.08, 0.0, 0.08, 0.03, 0.0, 0.01, 0.0, 0.03, 0.04, 0.01, 0.04, 0.01, 0.02, 0.0, 0.0, 0.0, 0.0, 0.0, 0.0, 0.0, 0.0, 0.0, 0.0, 0.0, 0.08, 0.03, 0.09, 0.1, 0.05], "other_optical_frequencies_cm-1": [56, 68, 91, 96, 180, 221, 273, 312, 461], "highest_polar_longitudinal_frequency_cm-1": 497}, "ground_state": {"method": "r²SCAN", "program": "dft", "energy_above_hull_meV_per_atom": 0, "magnetic_order": "none"}, "notes_on_the_results": {"notes": ["The least direct gap is only 1.35 eV in r²SCAN, whose gaps are usually too narrow, so the electronic permittivity and the figures that grow with it may be too large. In our tests r²SCAN's ε∞ was 7% above measurement in GaAs, but 29% in Cu₂O, whose band edge has d states.", "Of the 4.90 that the ions add to the mean permittivity, 1.97 comes from the vibration at 43 cm⁻¹ (kinetic energy 46% K, 35% S and 16% Cu), 0.64 from that at 57 cm⁻¹ (41% K, 35% Cu and 24% S) and 0.51 from that at 90 cm⁻¹ (77% K and 14% Cu). The polar vibrations' mean frequency, weighted by what each adds and taken over inverse squares, is 56 cm⁻¹.", "The lowest optical vibration's kinetic energy is 46% K, 35% S and 16% Cu, and the highest one's 53% V and 46% S."]}, "run_times": {"this_property": ["r²SCAN DFPT Γ-point phonons, permittivity and Born charges with their ground state (16 atoms, 72 k-points, further k-points of its own for the field's response): 6.8 min on 4 vCPUs (Intel Xeon Platinum 8488C).", "r²SCAN DFPT Γ-point phonons with their ground state (16 atoms, 240 k-points): 9 s on one H100 GPU.", "Together these used 27 vCPU-minutes and 9 s of an H100."]}}